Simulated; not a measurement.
{"series": "dissociative adsorption, as the crystal changes (reaction: P(SiH₃)₃(g) → P(SiH₃)₂* + SiH₃*; face: (110); cover of the other sites: H; site: two bonded surface atoms)", "what_changes": "the crystal", "about": "These values are gathered from the members' own records, and the series may have further members that aren't given here. A pair of members is compared in the methods that have both. The methods disagree on it if two put it in opposite orders, each by more than any stated margin, and it's otherwise too close to tell if one is within that margin. Signs are counted likewise. A percentage is null where the mean size is within the margin. Agreement between methods doesn't show that they're right.", "quantities": [{"quantity": "the barrier from the lowest earlier minimum on the surface to the saddle, in eV", "methods_and_checks": ["Plane-wave PAW DFT on slabs in the DFT code, with no zero-point terms. A learned potential proposed the structures, r²SCAN+rVV10 converged them, and any other method is a single point on those. This sort of step missed our check against measurements. Against 3 measured activation energies of hydrides' and HCl's sticking on Si(001) and Ge(001), with zero-point terms added and the lowest of our mechanisms for each, r²SCAN+rVV10 was off by 0.33 eV on average (98% of their mean size), and too low in each. On the same structures the error was 0.26 eV (77%) in HSE06-D3(BJ), 0.21 eV (62%) in rev-vdW-DF2, 0.19 eV (57%) in RPBE. An apparent activation energy of sticking is only a rough measure of the saddle's energy from the gas. RPBE has no dispersion term, so can put a state that dispersion binds, as it does a large adsorbed molecule, far too high. The methods' agreement is therefore also counted without it. A value “on a cluster” is a hybrid's on the slab, corrected to the named method on a cluster that is cut from it, and so isn't independent of that hybrid's."], "members": [{"member": "Ge, at two bonded surface atoms (bare Ge and bare Ge)", "r²SCAN+rVV10": 0.33, "HSE06-D3(BJ)": 0.36, "rev-vdW-DF2": 0.43, "RPBE": 0.4, "ωB97M-V on a cluster": 0.51}, {"member": "Si, at two bonded surface atoms (bare Si and bare Si)", "r²SCAN+rVV10": 0.1, "CCSD(T) on a cluster": 0.23, "HSE06-D3(BJ)": 0.18, "rev-vdW-DF2": 0.13, "RPBE": 0.08, "ωB97M-V on a cluster": 0.29}], "agreement": {"margin": 0.03, "all methods but RPBE and ωB97M-V on a cluster and CCSD(T) on a cluster": {"on_each_member's_sign": {"agree": 2, "disagree": 0}, "on_each_pair's_order": {"agree": 1, "disagree": 0}}, "all methods": {"on_each_member's_sign": {"agree": 2, "disagree": 0}, "on_each_pair's_order": {"agree": 1, "disagree": 0}}, "HSE06-D3(BJ) against r²SCAN+rVV10": {"on_each_member's_sign": {"agree": 2, "disagree": 0}, "on_each_pair's_order": {"agree": 1, "disagree": 0}, "mean_difference": 0.055, "mean_absolute_difference_as_percent_of_the_mean_size": 25.6, "mean_absolute_difference_in_changes_between_members_as_percent_of_their_mean_size": 21.7}, "rev-vdW-DF2 against r²SCAN+rVV10": {"on_each_member's_sign": {"agree": 2, "disagree": 0}, "on_each_pair's_order": {"agree": 1, "disagree": 0}, "mean_difference": 0.065, "mean_absolute_difference_as_percent_of_the_mean_size": 30.2, "mean_absolute_difference_in_changes_between_members_as_percent_of_their_mean_size": 30.4}, "RPBE against r²SCAN+rVV10": {"on_each_member's_sign": {"agree": 2, "disagree": 0}, "on_each_pair's_order": {"agree": 1, "disagree": 0}, "mean_difference": 0.025, "mean_absolute_difference_as_percent_of_the_mean_size": 20.9, "mean_absolute_difference_in_changes_between_members_as_percent_of_their_mean_size": 39.1}, "ωB97M-V on a cluster against r²SCAN+rVV10": {"on_each_member's_sign": {"agree": 2, "disagree": 0}, "on_each_pair's_order": {"agree": 1, "disagree": 0}, "mean_difference": 0.185, "mean_absolute_difference_as_percent_of_the_mean_size": 86.0, "mean_absolute_difference_in_changes_between_members_as_percent_of_their_mean_size": 4.3}}}, {"quantity": "the largest rise on the whole way from the reactants to the products, any desorption included, in eV", "methods_and_checks": ["Plane-wave PAW DFT on slabs in the DFT code, with no zero-point terms. A learned potential proposed the structures, r²SCAN+rVV10 converged them, and any other method is a single point on those. This sort of step missed our check against measurements. Against 3 measured activation energies of hydrides' and HCl's sticking on Si(001) and Ge(001), with zero-point terms added and the lowest of our mechanisms for each, r²SCAN+rVV10 was off by 0.33 eV on average (98% of their mean size), and too low in each. On the same structures the error was 0.26 eV (77%) in HSE06-D3(BJ), 0.21 eV (62%) in rev-vdW-DF2, 0.19 eV (57%) in RPBE. An apparent activation energy of sticking is only a rough measure of the saddle's energy from the gas. RPBE has no dispersion term, so can put a state that dispersion binds, as it does a large adsorbed molecule, far too high. The methods' agreement is therefore also counted without it. A value “on a cluster” is a hybrid's on the slab, corrected to the named method on a cluster that is cut from it, and so isn't independent of that hybrid's."], "members": [{"member": "Ge, at two bonded surface atoms (bare Ge and bare Ge)", "r²SCAN+rVV10": 0.33, "HSE06-D3(BJ)": 0.36, "rev-vdW-DF2": 0.43, "RPBE": 0.61, "ωB97M-V on a cluster": 0.51}, {"member": "Si, at two bonded surface atoms (bare Si and bare Si)", "r²SCAN+rVV10": 0.1, "CCSD(T) on a cluster": 0.23, "HSE06-D3(BJ)": 0.18, "rev-vdW-DF2": 0.13, "RPBE": 0.08, "ωB97M-V on a cluster": 0.29}], "agreement": {"margin": 0.03, "all methods but RPBE and ωB97M-V on a cluster and CCSD(T) on a cluster": {"on_each_member's_sign": {"agree": 2, "disagree": 0}, "on_each_pair's_order": {"agree": 1, "disagree": 0}}, "all methods": {"on_each_member's_sign": {"agree": 2, "disagree": 0}, "on_each_pair's_order": {"agree": 1, "disagree": 0}}, "HSE06-D3(BJ) against r²SCAN+rVV10": {"on_each_member's_sign": {"agree": 2, "disagree": 0}, "on_each_pair's_order": {"agree": 1, "disagree": 0}, "mean_difference": 0.055, "mean_absolute_difference_as_percent_of_the_mean_size": 25.6, "mean_absolute_difference_in_changes_between_members_as_percent_of_their_mean_size": 21.7}, "rev-vdW-DF2 against r²SCAN+rVV10": {"on_each_member's_sign": {"agree": 2, "disagree": 0}, "on_each_pair's_order": {"agree": 1, "disagree": 0}, "mean_difference": 0.065, "mean_absolute_difference_as_percent_of_the_mean_size": 30.2, "mean_absolute_difference_in_changes_between_members_as_percent_of_their_mean_size": 30.4}, "RPBE against r²SCAN+rVV10": {"on_each_member's_sign": {"agree": 2, "disagree": 0}, "on_each_pair's_order": {"agree": 1, "disagree": 0}, "mean_difference": 0.13, "mean_absolute_difference_as_percent_of_the_mean_size": 69.8, "mean_absolute_difference_in_changes_between_members_as_percent_of_their_mean_size": 130.4}, "ωB97M-V on a cluster against r²SCAN+rVV10": {"on_each_member's_sign": {"agree": 2, "disagree": 0}, "on_each_pair's_order": {"agree": 1, "disagree": 0}, "mean_difference": 0.185, "mean_absolute_difference_as_percent_of_the_mean_size": 86.0, "mean_absolute_difference_in_changes_between_members_as_percent_of_their_mean_size": 4.3}}}, {"quantity": "the saddle's energy from the gas, in eV", "methods_and_checks": ["Plane-wave PAW DFT on slabs in the DFT code, with no zero-point terms. A learned potential proposed the structures, r²SCAN+rVV10 converged them, and any other method is a single point on those. This sort of step missed our check against measurements. Against 3 measured activation energies of hydrides' and HCl's sticking on Si(001) and Ge(001), with zero-point terms added and the lowest of our mechanisms for each, r²SCAN+rVV10 was off by 0.33 eV on average (98% of their mean size), and too low in each. On the same structures the error was 0.26 eV (77%) in HSE06-D3(BJ), 0.21 eV (62%) in rev-vdW-DF2, 0.19 eV (57%) in RPBE. An apparent activation energy of sticking is only a rough measure of the saddle's energy from the gas. RPBE has no dispersion term, so can put a state that dispersion binds, as it does a large adsorbed molecule, far too high. The methods' agreement is therefore also counted without it. A value “on a cluster” is a hybrid's on the slab, corrected to the named method on a cluster that is cut from it, and so isn't independent of that hybrid's."], "members": [{"member": "Ge, at two bonded surface atoms (bare Ge and bare Ge)", "r²SCAN+rVV10": -0.62, "HSE06-D3(BJ)": -0.93, "rev-vdW-DF2": -0.4, "RPBE": 0.61, "ωB97M-V on a cluster": -0.62}, {"member": "Si, at two bonded surface atoms (bare Si and bare Si)", "r²SCAN+rVV10": -1.07, "CCSD(T) on a cluster": -1.07, "HSE06-D3(BJ)": -1.36, "rev-vdW-DF2": -1.0, "RPBE": 0.06, "ωB97M-V on a cluster": -1.03}], "agreement": {"margin": 0.03, "all methods but RPBE and ωB97M-V on a cluster and CCSD(T) on a cluster": {"on_each_member's_sign": {"agree": 2, "disagree": 0}, "on_each_pair's_order": {"agree": 1, "disagree": 0}}, "all methods": {"on_each_member's_sign": {"agree": 0, "disagree": 2}, "on_each_pair's_order": {"agree": 1, "disagree": 0}}, "HSE06-D3(BJ) against r²SCAN+rVV10": {"on_each_member's_sign": {"agree": 2, "disagree": 0}, "on_each_pair's_order": {"agree": 1, "disagree": 0}, "mean_difference": -0.3, "mean_absolute_difference_as_percent_of_the_mean_size": 35.5, "mean_absolute_difference_in_changes_between_members_as_percent_of_their_mean_size": 4.4}, "rev-vdW-DF2 against r²SCAN+rVV10": {"on_each_member's_sign": {"agree": 2, "disagree": 0}, "on_each_pair's_order": {"agree": 1, "disagree": 0}, "mean_difference": 0.145, "mean_absolute_difference_as_percent_of_the_mean_size": 17.2, "mean_absolute_difference_in_changes_between_members_as_percent_of_their_mean_size": 33.3}, "RPBE against r²SCAN+rVV10": {"on_each_member's_sign": {"agree": 0, "disagree": 2}, "on_each_pair's_order": {"agree": 1, "disagree": 0}, "mean_difference": 1.18, "mean_absolute_difference_as_percent_of_the_mean_size": 139.6, "mean_absolute_difference_in_changes_between_members_as_percent_of_their_mean_size": 22.2}, "ωB97M-V on a cluster against r²SCAN+rVV10": {"on_each_member's_sign": {"agree": 2, "disagree": 0}, "on_each_pair's_order": {"agree": 1, "disagree": 0}, "mean_difference": 0.02, "mean_absolute_difference_as_percent_of_the_mean_size": 2.4, "mean_absolute_difference_in_changes_between_members_as_percent_of_their_mean_size": 8.9}}}, {"quantity": "the adsorption energy, in eV", "methods_and_checks": ["Plane-wave PAW DFT on slabs in the DFT code, with no zero-point terms. A learned potential proposed the structures, r²SCAN+rVV10 converged them, and any other method is a single point on those. This sort of step missed our check against measurements. Against 3 measured activation energies of hydrides' and HCl's sticking on Si(001) and Ge(001), with zero-point terms added and the lowest of our mechanisms for each, r²SCAN+rVV10 was off by 0.33 eV on average (98% of their mean size), and too low in each. On the same structures the error was 0.26 eV (77%) in HSE06-D3(BJ), 0.21 eV (62%) in rev-vdW-DF2, 0.19 eV (57%) in RPBE. An apparent activation energy of sticking is only a rough measure of the saddle's energy from the gas. RPBE has no dispersion term, so can put a state that dispersion binds, as it does a large adsorbed molecule, far too high. The methods' agreement is therefore also counted without it. A value “on a cluster” is a hybrid's on the slab, corrected to the named method on a cluster that is cut from it, and so isn't independent of that hybrid's."], "members": [{"member": "Ge, at two bonded surface atoms (bare Ge and bare Ge)", "r²SCAN+rVV10": -0.95, "HSE06-D3(BJ)": -1.28, "rev-vdW-DF2": -0.83, "RPBE": 0.21, "ωB97M-V on a cluster": -1.13}, {"member": "Si, at two bonded surface atoms (bare Si and bare Si)", "r²SCAN+rVV10": -1.17, "CCSD(T) on a cluster": -1.3, "HSE06-D3(BJ)": -1.54, "rev-vdW-DF2": -1.12, "RPBE": -0.02, "ωB97M-V on a cluster": -1.33}], "agreement": {"margin": 0.03, "all methods but RPBE and ωB97M-V on a cluster and CCSD(T) on a cluster": {"on_each_member's_sign": {"agree": 2, "disagree": 0}, "on_each_pair's_order": {"agree": 1, "disagree": 0}}, "all methods": {"on_each_member's_sign": {"agree": 0, "disagree": 1, "too_close_to_tell": 1}, "on_each_pair's_order": {"agree": 1, "disagree": 0}}, "HSE06-D3(BJ) against r²SCAN+rVV10": {"on_each_member's_sign": {"agree": 2, "disagree": 0}, "on_each_pair's_order": {"agree": 1, "disagree": 0}, "mean_difference": -0.35, "mean_absolute_difference_as_percent_of_the_mean_size": 33.0, "mean_absolute_difference_in_changes_between_members_as_percent_of_their_mean_size": 18.2}, "rev-vdW-DF2 against r²SCAN+rVV10": {"on_each_member's_sign": {"agree": 2, "disagree": 0}, "on_each_pair's_order": {"agree": 1, "disagree": 0}, "mean_difference": 0.085, "mean_absolute_difference_as_percent_of_the_mean_size": 8.0, "mean_absolute_difference_in_changes_between_members_as_percent_of_their_mean_size": 31.8}, "RPBE against r²SCAN+rVV10": {"on_each_member's_sign": {"agree": 0, "disagree": 1, "too_close_to_tell": 1}, "on_each_pair's_order": {"agree": 1, "disagree": 0}, "mean_difference": 1.15, "mean_absolute_difference_as_percent_of_the_mean_size": 109.0, "mean_absolute_difference_in_changes_between_members_as_percent_of_their_mean_size": 4.5}, "ωB97M-V on a cluster against r²SCAN+rVV10": {"on_each_member's_sign": {"agree": 2, "disagree": 0}, "on_each_pair's_order": {"agree": 1, "disagree": 0}, "mean_difference": -0.17, "mean_absolute_difference_as_percent_of_the_mean_size": 16.0, "mean_absolute_difference_in_changes_between_members_as_percent_of_their_mean_size": 9.1}}}, {"quantity": "the reaction energy, in eV", "methods_and_checks": ["Plane-wave PAW DFT on slabs in the DFT code, with no zero-point terms. A learned potential proposed the structures, r²SCAN+rVV10 converged them, and any other method is a single point on those. This sort of step missed our check against measurements. Against 3 measured activation energies of hydrides' and HCl's sticking on Si(001) and Ge(001), with zero-point terms added and the lowest of our mechanisms for each, r²SCAN+rVV10 was off by 0.33 eV on average (98% of their mean size), and too low in each. On the same structures the error was 0.26 eV (77%) in HSE06-D3(BJ), 0.21 eV (62%) in rev-vdW-DF2, 0.19 eV (57%) in RPBE. An apparent activation energy of sticking is only a rough measure of the saddle's energy from the gas. RPBE has no dispersion term, so can put a state that dispersion binds, as it does a large adsorbed molecule, far too high. The methods' agreement is therefore also counted without it. A value “on a cluster” is a hybrid's on the slab, corrected to the named method on a cluster that is cut from it, and so isn't independent of that hybrid's."], "members": [{"member": "Ge, at two bonded surface atoms (bare Ge and bare Ge)", "r²SCAN+rVV10": -1.82, "HSE06-D3(BJ)": -2.22, "rev-vdW-DF2": -1.46, "RPBE": -0.28}, {"member": "Si, at two bonded surface atoms (bare Si and bare Si)", "r²SCAN+rVV10": -2.39, "HSE06-D3(BJ)": -2.75, "rev-vdW-DF2": -2.22, "RPBE": -0.98}], "agreement": {"margin": 0.03, "all methods but RPBE": {"on_each_member's_sign": {"agree": 2, "disagree": 0}, "on_each_pair's_order": {"agree": 1, "disagree": 0}}, "all methods": {"on_each_member's_sign": {"agree": 2, "disagree": 0}, "on_each_pair's_order": {"agree": 1, "disagree": 0}}, "HSE06-D3(BJ) against r²SCAN+rVV10": {"on_each_member's_sign": {"agree": 2, "disagree": 0}, "on_each_pair's_order": {"agree": 1, "disagree": 0}, "mean_difference": -0.38, "mean_absolute_difference_as_percent_of_the_mean_size": 18.1, "mean_absolute_difference_in_changes_between_members_as_percent_of_their_mean_size": 7.0}, "rev-vdW-DF2 against r²SCAN+rVV10": {"on_each_member's_sign": {"agree": 2, "disagree": 0}, "on_each_pair's_order": {"agree": 1, "disagree": 0}, "mean_difference": 0.265, "mean_absolute_difference_as_percent_of_the_mean_size": 12.6, "mean_absolute_difference_in_changes_between_members_as_percent_of_their_mean_size": 33.3}, "RPBE against r²SCAN+rVV10": {"on_each_member's_sign": {"agree": 2, "disagree": 0}, "on_each_pair's_order": {"agree": 1, "disagree": 0}, "mean_difference": 1.48, "mean_absolute_difference_as_percent_of_the_mean_size": 70.1, "mean_absolute_difference_in_changes_between_members_as_percent_of_their_mean_size": 22.8}}}]}